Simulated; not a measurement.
{"formula": "Ti5Ta2Nb4", "space_group": "C2/m", "property": "plasma frequency and Fermi velocity", "method": {"name": "r²SCAN", "program": "The DFT code and BoltzTraP2 26.3.1", "known_error": "In our tests on 28 metals, its plasma frequencies missed the measured ones by 13% in the median and were mostly too high, most of all in the magnets Fe and FeSn, at 1.7 and 2.6 times the measured."}, "notes": ["BoltzTraP2 interpolated the bands from 14338 irreducible k-points. The sums over the Fermi surface are at 300 K, without spin–orbit coupling. The plasma frequency is Drude's, unscreened. All electrons are taken to have one mean free path λ, which isn't calculated. Correlations that make electrons heavier are left out.", "These are the figures of the magnetic order that is given, and can change much with that order."], "caution": "The crystal's structure or ground state is in some doubt; see the notes after the results.", "structure": {"cell": {"a": 16.776, "b": 3.323, "c": 7.218, "beta": 104.04}, "sites": [["Ti", "2a", 0, 0, 0], ["Ti", "4i", 0.1799, 0, 0.9214], ["Ti", "4i", 0.2735, 0, 0.3624], ["Ta", "4i", 0.0906, 0, 0.4539], ["Nb", "4i", 0.3633, 0, 0.8074], ["Nb", "4i", 0.4518, 0, 0.2743]], "relaxed_in": "r²SCAN", "starting_structure": "a calculated one from the Alexandria database"}, "values": {"plasma_frequency_eV": 3.44, "rms_fermi_velocity_1e5_m_per_s": 2.33, "resistivity_times_mean_free_path_1e-16_ohm_m2": 10.6, "lowest_plasma_frequency_eV": 2.48, "highest_plasma_frequency_eV": 4.27, "resistivity_times_mean_free_path_along_best_axis_1e-16_ohm_m2": 7.02, "resistivity_times_mean_free_path_along_worst_axis_1e-16_ohm_m2": 19.3}, "ground_state": {"method": "r²SCAN", "program": "dft", "energy_above_hull_meV_per_atom": 65, "magnetic_order": "antiferromagnetic"}, "notes_on_the_results": {"notes": ["The plasma frequency is 4.27 eV along b, 3.34 along c and 2.48 normal to the bc plane, with a root mean square of 3.44. On their own k-mesh, these sums have 1.48 states per eV and atom at the Fermi level.", "The resistivity times λ is 7.02 × 10⁻¹⁶ Ω m² along b, 11.3 at 2° from c and 19.3 at 2° from the normal to the bc plane, with a harmonic mean of 10.6.", "The remaining notes are on the crystal's structure and ground state.", "Only some starts reach its moments, and DFT often gives such a metal moments that the real one lacks, so this one's may not be real.", "In its magnetic order, a distortion strains the crystal by up to 0.6% and shifts atoms by up to 0.02 Å, which is averaged out in the structure that is given."]}, "run_times": {"this_property": ["r²SCAN single point with band energies, 78 runs (22 atoms, 252 k-points, spin-polarised): from 2.0 min (bands at 106 k-points) to 4.3 min (bands at 350 k-points) on 16 vCPUs (AMD EPYC), summing to 3.4 h.", "BoltzTraP2, band interpolation and Boltzmann transport, 4 runs (22 atoms, 46 bands): from 8 s (106 irreducible k-points) to 50 s (2,382 irreducible k-points) on 4 vCPUs (AMD EPYC), summing to 80 s.", "BoltzTraP2, band interpolation and Boltzmann transport, 2 runs (22 atoms, 46 bands): 1.9 min (6,962 irreducible k-points) and 14 min (14,338 irreducible k-points) on 32 vCPUs (AMD EPYC).", "Together these used 62 vCPU-hours."]}}